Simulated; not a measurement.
{"formula": "La3RuGe", "space_group": "Pm", "property": "Bader charges", "method": {"name": "r²SCAN, with Bader's analysis of the density", "program": "our DFT code", "known_error": "In our tests on over 100 crystals, our DFT code's and VASP's mean charges of an element differed by 0.01 e in the median, and by about 0.3 e at most, in perchlorates, where our DFT code's match a calculation with all the electrons."}, "notes": ["Sites are numbered by element in the order of the structure's list, and are given only where an element's atoms differ by 0.05 e or more.", "A Bader charge is not an oxidation state: in a salt it's usually smaller, and in an alloy it also counts how the atoms share the space.", "Our own script averages the atoms' charges, and gives any maximum of the density on a bond between two like atoms of a non-metal or metalloid to those atoms.", "Electrons between the atoms, as in an electride, count as an atom's unless the density has a maximum there.", "The remaining notes are on the crystal's structure and ground state.", "The crystal's structure is within 0.1 Å of space group Amm2."], "caution": "The crystal's structure or ground state is in some doubt; see the notes after the results.", "values": {"mean_charges_e": {"La": 1.13, "Ru": -1.51, "Ge": -1.89}, "charges_of_unlike_sites_e": {"La1": 1.1, "La2": 1.24, "La3": 1.24, "La4": 0.9, "La5": 1.15, "La6": 1.16}, "mean_basin_volumes_Å3": {"La": 25.7, "Ru": 27.9, "Ge": 37.1}}, "structure": {"cell": {"a": 8.17, "b": 4.805, "c": 8.189, "beta": 117.83}, "sites": [["La", "1a", 0, 0, 0], ["La", "1a", 0.1499, 0, 0.5571], ["La", "1a", 0.5575, 0, 0.1478], ["La", "1b", 0.3068, 0.5, 0.3056], ["La", "1b", 0.5855, 0.5, 0.838], ["La", "1b", 0.8368, 0.5, 0.5849], ["Ru", "1a", 0.417, 0, 0.4149], ["Ru", "1a", 0.7203, 0, 0.7225], ["Ge", "1b", 0.2403, 0.5, 0.888], ["Ge", "1b", 0.8891, 0.5, 0.2414]], "relaxed_in": "r²SCAN", "starting_structure": "a calculated one from the Open Quantum Materials Database"}, "ground_state": {"method": "r²SCAN", "program": "our DFT code", "energy_above_hull_meV_per_atom": 31, "magnetic_order": "ferromagnetic", "kind_of_order_is_decided_in_this_method": false}, "notes_on_the_results": {"notes": ["The remaining notes are on the crystal's structure and ground state.", "DFT often gives a metal weak moments that the real one lacks, so this one's may not be real."]}, "run_times": {"this_property": ["Our DFT code, r²SCAN single point with Bader charges (10 atoms, 300 k-points, spin-polarised): 1.9 min on 16 vCPUs (AMD EPYC)."]}}